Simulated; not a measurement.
{"formula": "Sr2CrO4", "space_group": "P2_1/c", "property": "band gap", "method": {"name": "HSE06, without phonons or spin–orbit coupling", "program": "dft", "known_error": "In our tests on 44 magnetic insulators of 3d metals, HSE06 missed the measured gap, mostly an edge of absorption, by 0.7 eV on average, and was usually too wide."}, "notes": ["Excitations within a partly filled d shell can absorb light far below this gap.", "Coordinates of k are in the reciprocal axes of the conventional cell.", "The remaining notes are on the crystal's structure and ground state.", "r²SCAN+U can choose the wrong magnetic order, or give one to a crystal that really has none."], "caution": "The crystal's structure or ground state is in some doubt; see the notes after the results.", "values": {"band_gap_eV": 3.62, "gap_type": "indirect", "valence_top_at": "zone-boundary point k = (0, 0.5, 0)", "conduction_bottom_at": "Γ", "least_direct_gap_eV": 3.69, "least_direct_gap_at": "Γ", "sizes_of_the_largest_moments_within_atomic_spheres_μB": {"Cr": 1.49}}, "measured": ["Measured on Sr2CrO4 (I4/mmm): band gap 0.3 eV (film, in-plane optical conductivity)."], "structure": {"cell": {"a": 5.847, "b": 7.237, "c": 11.017, "beta": 116.19}, "sites": [["Sr", "4e", 0.0166, 0.0035, 0.3004], ["Sr", "4e", 0.2937, 0.6498, 0.5669], ["Cr", "4e", 0.3524, 0.2144, 0.5837], ["O", "4e", 0.1445, 0.167, 0.1373], ["O", "4e", 0.2666, 0.1688, 0.9257], ["O", "4e", 0.2706, 0.5175, 0.0609], ["O", "4e", 0.3221, 0.7499, 0.3076]], "relaxed_in": "r²SCAN+U (U = 1 eV on Cr)", "starting_structure": "a guess, made by putting other elements into a known structure and scaling its cell"}, "ground_state": {"method": "r²SCAN+U", "program": "dft", "energy_above_hull_meV_per_atom": 5, "band_gap_eV": 2.11, "magnetic_order": "antiferromagnetic"}, "notes_on_the_results": {"notes": ["The remaining notes are on the crystal's structure and ground state.", "The crystal's relaxation moved far from the starting structure.", "The crystal lies 5 meV per atom above another structure of this formula, a measured one (COD 1539958) in space group Pna2_1."]}, "run_times": {"this_property": ["HSE06 single point with band energies (28 atoms, 24 k-points, bands at 5 k-points, spin-polarised): 2.0 min on 16 vCPUs (Intel Xeon)."]}}